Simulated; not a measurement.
{"formula": "Al2O3", "space_group": "P2_1/c", "property": "spin–orbit splittings at the band edges", "method": {"name": "r²SCAN with spin–orbit coupling", "program": "dft", "known_error": "In our tests on 11 semiconductors with no atom heavier than tellurium, r²SCAN's split-off energies were typically 5% under the measured ones (in Carrier and Wei, arXiv:cond-mat/0403409), while its gaps are usually too narrow, and its spin splittings have had only one test against measurement (Sakano et al., arXiv:1205.3005)."}, "notes": ["The bands, and so the gap, were made self-consistent with spin–orbit coupling, with no atom moved.", "The crystal has an inversion, which with time reversal keeps every level twofold, so no band's spins are split.", "Coordinates of k are in the reciprocal axes of the conventional cell.", "The remaining notes are on the crystal's structure and ground state.", "The gap in r²SCAN is typically 20 to 30% too narrow, by our tests."], "structure": {"cell": {"a": 3.157, "b": 12.043, "c": 5.207, "beta": 105.53}, "sites": [["Al", "4e", 0.0793, 0.166, 0.1564], ["Al", "4e", 0.3185, 0.067, 0.6767], ["O", "4e", 0.094, 0.1943, 0.5038], ["O", "4e", 0.1728, 0.0078, 0.3095], ["O", "4e", 0.4828, 0.6266, 0.4957]], "relaxed_in": "r²SCAN", "starting_structure": "a calculated one from the Alexandria database"}, "values": {"r²SCAN_gap_without_the_coupling_eV": 5.18, "r²SCAN_gap_with_the_coupling_eV": 5.18, "valence_top_at": "near k = (0.08, 0, 0.46)", "conduction_bottom_at": "Γ", "valence_spin_splitting_meV": 0, "valence_spin_splitting_coefficient_α_eV_Å": 0, "conduction_spin_splitting_meV": 0, "conduction_spin_splitting_coefficient_α_eV_Å": 0}, "measured": ["Measured on Al2O3 (phase not stated): band gap 9.0 eV (approximate).", "Measured on Al2O3 (phase not stated): band gap 8.8 eV (direct).", "Measured on Al2O3 (R-3c): band gap 8.8 eV."], "ground_state": {"method": "r²SCAN", "program": "dft", "energy_above_hull_meV_per_atom": 93, "magnetic_order": "none"}, "notes_on_the_results": {"notes": ["Without the coupling, neither edge is a threefold level that lies clear of the other bands, so no split-off energy is given.", "The remaining notes are on the crystal's structure and ground state.", "The crystal lies 93 meV per atom above another structure of this formula, a measured one (COD 2300448) in space group R-3c."]}, "run_times": {"this_property": ["r²SCAN+SOC single point with band energies (20 atoms, 48 k-points, with a search for the band edges over many further k-points): 9 s on 16 vCPUs (AMD EPYC)."]}}